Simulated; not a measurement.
{"formula": "Ba2ScO3F", "space_group": "I4mm", "property": "spontaneous polarisation and its reversal", "method": {"name": "r²SCAN, by the Berry phase along a path from a relaxed non-polar structure, at 0 K", "program": "The DFT code, with our own scripts for that structure, the path, the branch and the barrier", "known_error": "The error of these figures isn't known, since our tests against measurement counted no such run."}, "notes": ["Of three far references that were found, DFT was given only the one that a learned potential, PET-OMat, chose after relaxing each itself. No value here is the potential's.", "References were sought only in the crystal's primitive cell. An antipolar order that needs a larger cell wasn't tried, and could lie far lower, even below the crystal.", "The search can miss a real ferroelectric, as in our tests it did NaNO₂, which reverses by turning its groups.", "The remaining notes are on the crystal's structure and ground state.", "The gap in r²SCAN is typically 20 to 30% too narrow, by our tests."], "caution": "Some of these results are doubtful; see the notes after them.", "values": {"spontaneous_polarisation_μC_per_cm2": null, "switching_barrier_upper_bound_meV_per_atom": null, "polar_well_depth_upper_bound_meV_per_atom": null, "ideal_switching_field_upper_bound_MV_per_cm": null}, "structure": {"cell": {"a": 4.148, "c": 13.523}, "sites": [["Ba", "2a", 0, 0, 0], ["Ba", "2a", 0, 0, 0.275], ["Sc", "2a", 0, 0, 0.6258], ["O", "2a", 0, 0, 0.4764], ["O", "4b", 0, 0.5, 0.1447], ["F", "2a", 0, 0, 0.8036]], "relaxed_in": "r²SCAN", "starting_structure": "a calculated one from the Materials Project"}, "ground_state": {"method": "r²SCAN", "program": "dft", "energy_above_hull_meV_per_atom": 0, "magnetic_order": "none"}, "notes_on_the_results": {"notes": ["This run failed a check, so its figures are only in these notes, as calculated, and aren't given as values. The route that was found is so long and so high that it says little of the crystal's own polarisation.", "The polarisation came out as 33.5 μC/cm², along −c. The polarisation is the change from the reference, a non-polar structure halfway to the reversed crystal, on the one branch that the Berry phase follows over 10 points of a path from there to the crystal, which are interpolated and not relaxed. It is the charge that this route carries, and one that moves other atoms, or turns whole molecules, can give another size or the opposite sign.", "Relaxed with its symmetry held, the reference has space group C2/m, and came out 745 meV per atom above the crystal.", "With its own axes and origin, it has a = 6.171 Å, b = 5.904 Å, c = 8.093 Å and beta = 112.11°, with Ba at 4i (0.355, 0, 0.7272), Sc at 2a (0, 0, 0), O at 2c (0, 0, 0.5), O at 4e (0.25, 0.25, 0) and F at 2d (0, 0.5, 0.5).", "From the reference to the crystal, the crystal's sites move along the polarisation by Ba1 −1.12, Ba2 −1.15, Sc −0.98, O1 −2.34, O2 −1.23 and F 0.00 Å, measured from the mean of the F atoms.", "Barrier to reversal: 745 meV per atom, since the reference is the top of the path. Another route could be easier.", "Ideal switching field: 367 MV/cm, from the path's steepest slope of the energy against the polarisation, with the whole crystal turning over at once. Real crystals switch at far lower fields, by moving the walls between domains, if they don't break down first.", "The path has a gap at every point that was calculated, and the reference's is 0.33 eV.", "The search found only far references, which take a large shear, or a shift of over 1.2 Å for some atom or 0.56 Å as a root mean square. A real crystal may well not switch by so long a route.", "A path with a barrier of over 300 meV per atom doesn't show that a field could reverse the crystal."]}, "run_times": {"this_property": ["The learned potential PET-OMat, screening of polarisation-switching paths (7 atoms, 3 paths): 14 s on 4 vCPUs (Intel Xeon).", "r²SCAN relaxation, 2 runs (7 atoms): 33 s (144 k-points, 3 steps) and 37 s (72 k-points, 7 steps) on 4 vCPUs (Intel Xeon).", "r²SCAN single point (7 atoms, 320 k-points): 18 s on 4 vCPUs (Intel Xeon).", "r²SCAN single point with band energies (7 atoms, 160 k-points, bands at 258 k-points): 8 s on 16 vCPUs (AMD EPYC).", "r²SCAN single point with band energies (7 atoms, 160 k-points, bands at 21 k-points): 31 s on 4 vCPUs (Intel Xeon).", "r²SCAN single point with Berry-phase polarisation, 9 runs (7 atoms, 10×10×10 k-mesh): 10 to 20 s each on 16 vCPUs (AMD EPYC), summing to 2.1 min.", "r²SCAN single point with Berry-phase polarisation (7 atoms, 10×10×10 k-mesh): 25 s on 4 vCPUs (Intel Xeon).", "Together these used 46 vCPU-minutes."]}}